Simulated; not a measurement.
{"formula": "LiTaO3", "space_group": "R3c", "property": "relaxed structure and ground state", "method": {"name": "r²SCAN", "program": "ABINIT 10.8.3", "in_general": "The crystal is relaxed with density functional theory in ABINIT, a plane-wave PAW code, using r²SCAN, a meta-GGA functional, with spin. DFT starts from a learned potential's guess (PET-MAD or PET-OMat) where that lies near the starting structure, and from the starting structure too where the guess goes far. A few collinear magnetic orders are tried wherever a moment survives, and the relaxation keeps the starting symmetry unless such an order lowers it. All this is at 0 K, for perfectly ordered crystals, without zero-point energy, spin–orbit coupling, a Hubbard U or long-range dispersion forces. ABINIT's PAW files are the JTH set, which was made with PBE.", "caveats": ["With this program's PAW files, the formation energies of some oxides, nitrides and fluorides lay 0.04 to 0.07 eV per atom from another program's in tests."]}, "values": {"volume_Å3_per_atom": 10.53, "density_g_per_cm3": 7.44, "formation_energy_eV_per_atom": -2.942, "band_gap_eV": 4.31, "least_direct_gap_eV": 4.33, "magnetic_order": "none"}, "structure": {"cell": {"a": 5.141, "c": 13.801}, "sites": [["Li", "6a", 0, 0, 0], ["Ta", "6a", 0, 0, 0.2171], ["O", "18b", 0.0477, 0.3434, 0.2865]], "relaxed_in": "r²SCAN", "starting_structure": "a measured one from the Crystallography Open Database", "before_relaxation": {"space_group": "R3c", "cell": {"a": 5.154, "c": 13.783}, "sites": [["Li", "6a", 0, 0, 0], ["Ta", "6a", 0, 0, 0.2201], ["O", "18b", 0.0495, 0.3434, 0.289]]}}, "measured": ["Measured at 293 K: a = 5.154 Å and c = 13.783 Å (Hsu et al., Acta Crystallographica B, 1997; COD 2101846). The relaxed volume is 0.4% smaller. In the measured cell, the relaxed fractional coordinates put every atom within 0.03 Å of its measured place."], "notes_on_the_results": {"notes": ["Relaxed LiTaO₃: space group R3c, 10 atoms in the primitive cell, 10.53 Å³ per atom, 7.44 g/cm³", "Neighbours: Li has 6 O (3 at 2.04 and 3 at 2.28 Å) [LiO₆ octahedron, uneven bonds, angles 73 to 110°]. Ta has 6 O (3 at 1.91 and 3 at 2.07 Å) [TaO₆ octahedron, angles 82 to 97°]. O has 2 Ta at 1.91 and 2.07 Å and 2 Li at 2.04 and 2.28 Å. The shortest Li–Ta distance is 3.00 Å, Li–Li 3.76 Å and Ta–Ta 3.76 Å.", "Formation energy: −2.942 eV per atom, from bcc Li (space group Im-3m), bcc Ta (space group Im-3m) and O₂ molecules.", "Magnetism: no moments survive from a start with parallel spins.", "Band gap (r²SCAN): 4.31 eV, indirect, from a point near k = (0, 0.04, 0.48) to Γ. At their nearest, the two edges' k-points lie 0.22 Å⁻¹ apart. The least direct gap is 4.33 eV, at Γ. Here k is in the reciprocal axes of the conventional cell."]}, "run_times": {"this_calculation": ["ABINIT, r²SCAN single point, 2 runs (10 atoms): 92 s (4×4×4 k-mesh, spin-polarised, light settings) and 1.9 min (6×6×6 k-mesh) on 16 vCPUs (AMD EPYC).", "The learned potential PET-OMat, finite-difference Hessian to precondition DFT's relaxation (10 atoms): 15 s on 4 vCPUs (Intel Xeon).", "ABINIT, r²SCAN relaxation (10 atoms, 4×4×4 k-mesh, 2 steps): 2.0 min on 16 vCPUs (AMD EPYC).", "ABINIT, r²SCAN single point with band energies (10 atoms, 108 k-points, bands at 92 k-points): 2.4 min on 16 vCPUs (AMD EPYC).", "Together these used 2.1 vCPU-hours."]}}